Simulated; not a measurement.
{"formula": "YbCo2Al8", "space_group": "Pbam", "property": "orbital make-up of the electronic states", "method": {"name": "r²SCAN, with Löwdin's projections of the states", "program": "our DFT code", "known_error": "In our tests on 61 crystals, our DFT code and VASP agreed within 0.05 eV on a centre and 1 point on a share nine times in ten, but another choice of orbitals often changes a share by 10 to 60% of itself, and typically moves a centre by 0.1 eV, or by 0.3 for an early metal's d and 0.7 for a metal's p."}, "notes": ["Our DFT code projects the states on free atoms' orbitals, made orthogonal by Löwdin's method, and our own script averages over energy, so counts and shares are approximate.", "A shell's centre is the mean energy of the middle 80% of its filled states, over all its element's atoms, and its marks are the means around their 10% and 90% points. Its count includes its share of the bonds, so a formally empty shell has one too.", "Energies are from the Fermi level, and states are counted down to −12 eV, or −17 for Yb 5d and Al 3p. A shell may have gaps between its marks, so its centre is a mean and needn't be a level. Weight in a distant band can pull a mark far out, and the centre too.", "Densities of states are of both spins, and are converged to about 5%, except beside narrow peaks and in dips. Those at the Fermi level are averaged over about 0.1 eV, so beside a steep edge they take in its tail.", "The rest of the states lies in shells that aren't named, such as most elements' outer s, or in no orbital, as between the atoms. Most metals' empty p shells aren't projected on, so their neighbours' counts and shares take in part of that weight.", "The d shell of Yb is wide enough to take in part of the neighbours' states, so its weight in the filled states and at the Fermi level can be too high.", "These states are calculated without spin–orbit coupling, which would split Yb 4f.", "The remaining notes are on the crystal's structure and ground state.", "r²SCAN binds trivalent Yb too weakly, by about 0.6 eV for each Yb atom beyond its usual error, and divalent YbCl₂ by 0.4, in our tests against measurement. It also puts Yb's filled 4f levels too high, which narrows the gap of a compound of divalent Yb or closes it."], "values": {"filled_shells": {"Yb 5d": {"electrons_per_atom": 2.2, "centre_eV": -3.45, "lower_mark_eV": -7.9, "upper_mark_eV": -0.9}, "Yb 4f": {"electrons_per_atom": 13.7, "centre_eV": -0.48, "lower_mark_eV": -0.6, "upper_mark_eV": -0.4}, "Co 3d": {"electrons_per_atom": 8.1, "centre_eV": -2.09, "lower_mark_eV": -3.7, "upper_mark_eV": -0.9}, "Al 3p": {"electrons_per_atom": 2.2, "centre_eV": -3.96, "lower_mark_eV": -8.2, "upper_mark_eV": -1.0}}, "states_at_the_fermi_level_per_eV_per_atom": 0.25, "mean_states_per_eV_per_atom_in_ranges_from_the_fermi_level": {"−1.5 to 0 eV": 1.3, "−0.3 to 0 eV": 0.43, "0 to 0.3 eV": 0.28, "0 to 1.5 eV": 0.35}, "shares_at_the_fermi_level_percent": {"Al 3p": 36, "Co 3d": 24, "Yb 4f": 21, "Yb 5d": 7, "the rest": 11}, "states_at_the_fermi_level_per_eV_per_atom_of_its_element": {"Yb 5d": 0.2, "Yb 4f": 0.59, "Co 3d": 0.34, "Al 3p": 0.13}}, "structure": {"cell": {"a": 12.295, "b": 14.282, "c": 3.926}, "sites": [["Yb", "4g", 0.1585, 0.181, 0], ["Co", "4g", 0.0344, 0.593, 0], ["Co", "4g", 0.1502, 0.9023, 0], ["Al", "2a", 0, 0, 0], ["Al", "2d", 0, 0.5, 0.5], ["Al", "4g", 0.096, 0.7461, 0], ["Al", "4g", 0.1611, 0.4551, 0], ["Al", "4h", 0.0245, 0.8673, 0.5], ["Al", "4h", 0.0479, 0.3199, 0.5], ["Al", "4h", 0.1609, 0.6206, 0.5], ["Al", "4h", 0.1679, 0.0078, 0.5], ["Al", "4h", 0.2354, 0.8255, 0.5]], "relaxed_in": "r²SCAN", "starting_structure": "a measured one from the Crystallography Open Database"}, "ground_state": {"method": "r²SCAN", "program": "our DFT code", "energy_above_hull_meV_per_atom": 0, "magnetic_order": "none"}, "notes_on_the_results": {"notes": ["Within 1.5 eV of the Fermi level the density of states, per eV and atom and averaged over about 0.1 eV, is highest (5.20) at −0.45 eV. It stays above half of that from −0.58 to −0.38 eV. Within 1.5 eV of the Fermi level it is lowest (0.24) at +0.05 eV.", "The remaining notes are on the crystal's structure and ground state.", "Spin–orbit coupling takes the ground state's density of states at the Fermi level from 0.25 to 0.36 per eV per atom."]}, "run_times": {"this_property": ["Our DFT code, r²SCAN single point with density of states (44 atoms, 81 k-points, 510-point k-mesh for the density of states): 2.6 min on 16 vCPUs (AMD EPYC)."]}}